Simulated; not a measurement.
{"formula": "GaSnON", "space_group": "Pca2_1", "property": "Mössbauer parameters", "of": {"nucleus": "119Sn"}, "method": {"name": "r²SCAN+rVV10", "program": "dft", "known_error": "In our tests its isomer shifts missed 27 measured ones by 0.12 mm/s on average, and its splittings were typically a quarter off, and too large for tin(II)."}, "notes": ["The parameters are for atoms at rest. Velocities are for the γ ray of 23.87 keV. The splitting has the sign of eQVzz, for the excited level's tabulated quadrupole moment Q of −132 mb (Stone, IAEA, INDC(NDS)-0833, 2021).", "The isomer shift is against CaSnO₃ or SnO₂, from the density at the nucleus by a straight line that is fitted to the measured shifts of 27 sites. How well it ranks similar crystals hasn't been tested.", "Spin–orbit coupling is left out, which can move the gradients at and beside Sn. In our tests it moved some heavy elements' by next to nothing, and Bi's in Bi₂Se₃ by over half.", "The remaining notes are on the crystal's structure and ground state.", "The gap in r²SCAN+rVV10 is typically 20 to 30% too narrow, by our tests."], "structure": {"cell": {"a": 5.531, "b": 8.757, "c": 5.156}, "sites": [["Ga", "4a", 0.0777, 0.0803, 0], ["Sn", "4a", 0.0429, 0.6787, 0.0132], ["O", "4a", 0.1057, 0.7534, 0.6279], ["N", "4a", 0.0955, 0.0962, 0.6267]], "relaxed_in": "r²SCAN+rVV10", "starting_structure": "a calculated one from the Open Quantum Materials Database"}, "values": {"sites": {"Sn": {"isomer_shift_mm_per_s": 2.74, "quadrupole_splitting_mm_per_s": 2.35, "Vzz_1e21_V_per_m2": -27.9, "asymmetry": 0.28, "Vzz_axis": "at 61° to its shortest bond (to O)"}}}, "ground_state": {"method": "r²SCAN+rVV10", "program": "dft", "energy_above_hull_meV_per_atom": 76, "magnetic_order": "none"}, "notes_on_the_results": {"notes": ["By Löwdin's projections, Sn's valence shell holds 1.57 s and 1.57 p electrons, of which the p orbital along the axis of Vzz holds 0.76 electrons, and the two across it 0.40 each on average. These counts move charge from anions to cations, so they compare only between sites with like neighbours, and to about 0.03 electron. In our tests such counts followed large changes of a gradient, but not always those of about 10%. In a few test crystals an s electron was worth about +3.6 mm/s of shift, and a p electron −0.4."]}, "run_times": {"this_property": ["r²SCAN+rVV10 single point with electric field gradients (16 atoms, 150 k-points): 29 s on 4 vCPUs (AMD EPYC).", "r²SCAN+rVV10 single point (16 atoms, 150 k-points): 49 s on 4 vCPUs (AMD EPYC).", "Together these used 5.2 vCPU-minutes."]}}